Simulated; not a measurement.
{"formula": "Li3Zn(CO3)(PO4)", "space_group": "P2_1", "property": "orbital make-up of the electronic states", "method": {"name": "r²SCAN, with Löwdin's projections of the states", "program": "our DFT code", "known_error": "In our tests on 61 crystals, our DFT code and VASP agreed within 0.05 eV on a centre and 1 point on a share nine times in ten, but another choice of orbitals often changes a share by 10 to 60% of itself, and typically moves a centre by 0.1 eV, or by 0.3 for an early metal's d and 0.7 for a metal's p."}, "notes": ["Our DFT code projects the states on free atoms' orbitals, made orthogonal by Löwdin's method, and our own script averages over energy, so counts and shares are approximate.", "A shell's centre is the mean energy of the middle 80% of its filled states, over all its element's atoms, and its marks are the means around their 10% and 90% points. Its count includes its share of the bonds, so a formally empty shell has one too.", "What a shell has below the lowest energy that is counted, as in the 2s bands of N, O and F, is left out, so its count can be short.", "In our tests against measurement (in arXiv:1505.05245 and arXiv:2007.11150), r²SCAN put the d states of Zn and Cd 1.6 to 3.2 eV too high.", "Energies are from the valence-band top, and states are counted down to −12 eV, or −17 for Zn 3d. A shell may have gaps between its marks, so its centre is a mean and needn't be a level. Weight in a distant band can pull a mark far out, and the centre too.", "The shares of the highest filled and the lowest empty state are means over any states that are degenerate with them. Those within 0.3 eV can differ, since a flatter band nearby can outweigh that state.", "The remaining notes are on the crystal's structure and ground state.", "The gap in r²SCAN is typically 20 to 30% too narrow, by our tests."], "caution": "Some of these results are doubtful; see the notes after them.", "values": {"filled_shells": {"Zn 3d": {"electrons_per_atom": 10.0, "centre_eV": -4.13, "lower_mark_eV": -5.6, "upper_mark_eV": -2.1}, "C 2p": {"electrons_per_atom": 1.4, "centre_eV": -6.27, "lower_mark_eV": -7.0, "upper_mark_eV": -4.9}, "P 3p": {"electrons_per_atom": 1.1, "centre_eV": -5.28, "lower_mark_eV": -6.4, "upper_mark_eV": -3.0}, "O 2p": {"electrons_per_atom": 5.1, "centre_eV": -3.22, "lower_mark_eV": -7.1, "upper_mark_eV": -0.8}}, "shares_within_0.3_eV_of_the_valence_band_top_percent": {"O 2p": 84, "Zn 3d": 14, "the rest": 2}, "shares_within_0.3_eV_of_the_conduction_band_bottom_percent": {"O 2p": 5, "C 2p": 2, "the rest": 93}, "shares_of_the_highest_filled_state_percent": {"O 2p": 84, "Zn 3d": 14, "the rest": 2}, "shares_of_the_lowest_empty_state_percent": {"O 2p": 3, "the rest": 97}}, "structure": {"cell": {"a": 4.987, "b": 6.393, "c": 8.31, "beta": 91.27}, "sites": [["Li", "2a", 0.0392, 0, 0.0027], ["Li", "2a", 0.4165, 0.7045, 0.8171], ["Li", "2a", 0.4469, 0.8778, 0.4707], ["Zn", "2a", 0.0441, 0.2263, 0.7169], ["C", "2a", 0.4674, 0.7174, 0.1249], ["P", "2a", 0.0399, 0.2281, 0.3362], ["O", "2a", 0.0476, 0.9178, 0.7667], ["O", "2a", 0.0756, 0.5412, 0.7617], ["O", "2a", 0.1037, 0.7441, 0.5013], ["O", "2a", 0.2147, 0.7332, 0.088], ["O", "2a", 0.3435, 0.2077, 0.3658], ["O", "2a", 0.3646, 0.1916, 0.9872], ["O", "2a", 0.4552, 0.2295, 0.7268]], "relaxed_in": "r²SCAN", "starting_structure": "a calculated one from the Materials Project"}, "ground_state": {"method": "r²SCAN", "program": "our DFT code", "energy_above_hull_meV_per_atom": 38, "magnetic_order": "none"}, "notes_on_the_results": {"notes": ["The rest of the states lies in shells that aren't named, such as most elements' outer s, or in no orbital, as between the atoms. At the conduction-band bottom it is so large that the named shells are a poor description. Most metals' empty p shells aren't projected on, so their neighbours' counts and shares take in part of that weight.", "The remaining notes are on the crystal's structure and ground state.", "Learned potentials relaxed some other structures of this formula and put them higher, and DFT didn't calculate them, so one may still be lower."]}, "run_times": {"this_property": ["Our DFT code, r²SCAN single point with density of states (26 atoms, 60 k-points, 693-point k-mesh for the density of states): 93 s on 16 vCPUs (Intel Xeon)."]}}